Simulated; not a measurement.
{"formula": "Cd4Te3Se", "space_group": "P-43m", "property": "Bader charges", "method": {"name": "r²SCAN+rVV10, with Bader's analysis of the density", "program": "our DFT code", "known_error": "In our tests on over 100 crystals, our DFT code's and VASP's mean charges of an element differed by 0.01 e in the median, and by about 0.3 e at most, in perchlorates, where our DFT code's match a calculation with all the electrons."}, "notes": ["A Bader charge is not an oxidation state: in a salt it's usually smaller, and in an alloy it also counts how the atoms share the space.", "Our own script averages the atoms' charges, and gives any maximum of the density on a bond between two like atoms of a non-metal or metalloid to those atoms.", "The values leave out spin–orbit coupling.", "The remaining notes are on the crystal's structure and ground state.", "Without spin–orbit coupling, a narrow gap in r²SCAN+rVV10 of a compound of Sb, Te, Hg or Tl can be too wide as well as too narrow.", "With spin–orbit coupling a gap in r²SCAN+rVV10 is usually too narrow, so it needn't be nearer the real one than the gap without."], "values": {"mean_charges_e": {"Cd": 0.66, "Te": -0.61, "Se": -0.81}, "mean_basin_volumes_Å3": {"Cd": 24.0, "Te": 44.0, "Se": 36.0}}, "structure": {"cell": {"a": 6.414}, "sites": [["Cd", "4e", 0.2409, 0.2409, 0.2409], ["Te", "3c", 0, 0.5, 0.5], ["Se", "1a", 0, 0, 0]], "relaxed_in": "r²SCAN+rVV10", "starting_structure": "an ordered model of a disordered alloy, made by putting other elements into a structure from the Materials Project or the Crystallography Open Database and relaxing it with the learned potential PET-OMat"}, "ground_state": {"method": "r²SCAN+rVV10", "program": "our DFT code", "energy_above_hull_meV_per_atom": 11, "magnetic_order": "none"}, "run_times": {"this_property": ["Our DFT code, r²SCAN+rVV10 single point with Bader charges (8 atoms, 128 k-points): 14 s on 4 vCPUs (AMD EPYC)."]}}